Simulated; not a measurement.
{"formula": "ZrNCl", "space_group": "R-3m", "property": "phonon spectrum", "method": {"name": "harmonic phonons by finite displacements in r²SCAN+rVV10", "program": "The DFT code for the forces and phonopy 4.13 for the interpolation, with our own scripts for the force constants and sums", "known_error": "In our tests of r²SCAN on insulators without moments, the highest optical frequency at Γ, without any longitudinal shift, was typically 1.3% from the measured one (91 crystals) and the entropy at 298 K 1.2% (62), with nine in ten within about 6 and 4%, but one soft polar mode was 30% too low."}, "notes": ["The force constants are from frozen waves at 4 distinct wavevectors, on a superlattice that is at least 7 Å across.", "The LO–TO splitting is from Born charges and ε∞ found by perturbation theory with r²SCAN.", "The optical frequencies at Γ are without the shift of the longitudinal modes.", "The sums over the modes are given whether or not the crystal survives to each temperature, and leave out anharmonicity and thermal expansion.", "An instability between the calculated wavevectors could be missed, as could a weak one to a uniform strain.", "The Debye temperature is that of a Debye spectrum with the same mean frequency, and can lie far from the usual one, which rests on the sound waves.", "The dispersion's lines are in the reciprocal axes of the conventional cell, and run from Γ up to the wave that doubles the primitive cell. A point with * is interpolated, which is least sure for the lowest branches, and can make a real mode imaginary. At ζ = 0 the longitudinal modes have their shift for that direction. On a superlattice under 10 Å across, a low mode with * can be off by half or more, as one was in our test of HfVGe.", "Wavevectors q are in the reciprocal axes of the conventional cell.", "The remaining notes are on the crystal's structure and ground state.", "The gap in r²SCAN+rVV10 is typically 20 to 30% too narrow, by our tests."], "caution": "Some of these results are doubtful; see the notes after them.", "structure": {"cell": {"a": 3.605, "c": 27.67}, "sites": [["Zr", "6c", 0, 0, 0.1193], ["N", "6c", 0, 0, 0.1976], ["Cl", "6c", 0, 0, 0.3876]], "relaxed_in": "r²SCAN+rVV10", "starting_structure": "a measured one from the Crystallography Open Database"}, "values": {"has_imaginary_modes": false, "highest_frequency_cm-1": 738, "optical_frequencies_at_gamma_cm-1": [127, 127, 164, 164, 183, 183, 191, 264, 328, 515, 515, 592, 602, 602, 625], "highest_longitudinal_frequency_at_gamma_cm-1": 700, "frequencies_at_zone_boundary_cm-1": {"q = (0, 0, 3/2)": [18, 18, 38, 123, 123, 167, 167, 182, 182, 182, 290, 325, 515, 515, 592, 602, 602, 668], "q = (0, 1/2, 1)": [136, 156, 159, 167, 183, 192, 199, 200, 221, 229, 301, 321, 441, 465, 490, 597, 682, 716], "q = (1/2, 0, 1/2)": [137, 157, 162, 164, 181, 194, 195, 199, 224, 230, 302, 319, 441, 465, 490, 597, 682, 717]}, "dispersion_cm-1": {"(ζ, 0, 0)": {"ζ = 0": [0, 0, 0, 127, 127, 164, 183, 183, 191, 192, 264, 328, 515, 592, 602, 602, 625, 700], "ζ = 3/8*": [123, 135, 160, 165, 174, 188, 190, 196, 231, 246, 284, 307, 452, 480, 502, 597, 683, 725], "ζ = 3/4*": [90, 94, 145, 146, 168, 174, 181, 190, 232, 241, 272, 289, 479, 515, 529, 599, 684, 732], "ζ = 9/8*": [44, 52, 83, 131, 147, 167, 176, 184, 197, 210, 277, 307, 505, 553, 563, 601, 663, 700], "ζ = 3/2": [136, 156, 159, 167, 183, 192, 199, 200, 221, 229, 301, 321, 441, 465, 490, 597, 682, 716]}, "(ζ, ζ, 0)": {"ζ = 0": [0, 0, 0, 127, 127, 164, 183, 183, 191, 192, 264, 328, 515, 592, 602, 602, 625, 700], "ζ = 1/6*": [103, 121, 150, 157, 166, 178, 180, 204, 235, 249, 272, 278, 477, 506, 516, 600, 685, 728], "ζ = 1/4*": [144, 164, 167, 174, 188, 189, 193, 219, 225, 253, 283, 286, 447, 470, 502, 617, 672, 694], "ζ = 1/3*": [159, 160, 178, 179, 190, 193, 218, 220, 230, 267, 277, 277, 442, 442, 514, 652, 653, 656], "ζ = 1/2": [136, 156, 159, 167, 183, 192, 199, 200, 221, 229, 301, 321, 441, 465, 490, 597, 682, 716]}, "(0, 0, ζ)": {"ζ = 0": [0, 0, 0, 127, 127, 164, 164, 183, 183, 191, 283, 328, 515, 515, 592, 602, 602, 668], "ζ = 3/8*": [7, 7, 14, 126, 126, 164, 164, 183, 183, 190, 284, 328, 515, 515, 592, 602, 602, 668], "ζ = 3/4*": [13, 13, 26, 125, 125, 165, 165, 182, 182, 186, 286, 327, 515, 515, 592, 602, 602, 668], "ζ = 9/8*": [17, 17, 35, 124, 124, 166, 166, 182, 182, 183, 289, 326, 515, 515, 592, 602, 602, 668], "ζ = 3/2": [18, 18, 38, 123, 123, 167, 167, 182, 182, 182, 290, 325, 515, 515, 592, 602, 602, 668]}}, "density_of_states": {"bin_width_cm-1": 40, "percent_of_modes": [1, 2, 3, 11, 25, 11, 6, 8, 0, 0, 0, 7, 7, 2, 3, 3, 3, 6, 2]}, "mean_frequency_cm-1": 322, "mean_frequency_by_element_cm-1": {"Zr": 221, "N": 556, "Cl": 191}, "debye_temperature_of_the_mean_frequency_K": 619, "widest_gap_cm-1": 112, "branch_groups": [{"branches": 12, "range_cm-1": [0, 328], "kinetic_energy_percent": {"Cl": 50, "Zr": 48}}, {"branches": 6, "range_cm-1": [440, 738], "kinetic_energy_percent": {"N": 95}}], "zero_point_energy_meV_per_atom": 60.0, "vibrational_free_energy_meV_per_atom": {"50 K": 60, "100 K": 58, "200 K": 48, "298 K": 30, "600 K": -63, "1000 K": -242}, "vibrational_entropy_J_per_K_mol_atoms": {"50 K": 1.1, "100 K": 5.1, "200 K": 14.1, "298 K": 21.4, "600 K": 36.7, "1000 K": 48.9}, "isochoric_heat_capacity_J_per_K_mol_atoms": {"50 K": 2.8, "100 K": 9.3, "200 K": 16.5, "298 K": 19.9, "600 K": 23.4, "1000 K": 24.4}, "isochoric_specific_heat_at_298_K_J_per_g_K": 0.425, "mean_on_site_force_constant_N_per_m": {"Zr": 318, "N": 270, "Cl": 82}, "rms_displacement_along_one_axis_at_298_K_Å": {"Zr": 0.067, "N": 0.074, "Cl": 0.092}, "rms_displacement_along_one_axis_at_0_K_Å": {"Zr": 0.033, "N": 0.05, "Cl": 0.052}, "rms_displacement_by_axis_at_298_K_Å": {"Zr": {"c": 0.075, "perpendicular to c": 0.062}, "N": {"c": 0.081, "perpendicular to c": 0.071}, "Cl": {"c": 0.087, "perpendicular to c": 0.095}}}, "measured": ["Measured: highest zone-centre phonon 601 cm⁻¹ (Raman scattering).", "Measured: highest zone-centre phonon 605 cm⁻¹ (Raman scattering)."], "ground_state": {"method": "r²SCAN+rVV10", "program": "dft", "energy_above_hull_meV_per_atom": 0, "magnetic_order": "none"}, "notes_on_the_results": {"notes": ["The zone's boundary is listed only where a wave doubles the cell. The softest mode there has 67% of its kinetic energy on Zr, 23% on Cl and 10% on N, and moves the atoms mostly perpendicular to c.", "The displacements are rough, since they rest on long waves that slide layers, chains or molecules past one another.", "The remaining notes are on the crystal's structure and ground state.", "Learned potentials relaxed some other structures of this formula and put them higher, and DFT didn't calculate them, so one may still be lower."]}, "run_times": {"this_property": ["r²SCAN+rVV10 single point (6 atoms, 392 k-points): 9 s on 4 vCPUs (AMD EPYC).", "r²SCAN+rVV10 single point, 22 runs: from 8 s (6 atoms, 392 k-points) to 22 s (12 atoms, 196 k-points) on 16 vCPUs (AMD EPYC), summing to 4.7 min.", "r²SCAN DFPT permittivity and Born charges with their ground state (6 atoms, 169 k-points, further k-points of its own for the field's response): 21 s on 4 vCPUs (AMD EPYC).", "phonopy, phonon spectrum and thermal properties from given force constants (6 atoms): 2 s on 4 vCPUs (Intel Xeon).", "phonopy, phonon density of states from given force constants (6 atoms): 2 s on 4 vCPUs (Intel Xeon).", "phonopy, phonon dispersion from given force constants (6 atoms): 1 s on 4 vCPUs (Intel Xeon).", "Together these used 77 vCPU-minutes."]}}